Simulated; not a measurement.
{"material": "amorphous Hf₀.₆Zr₀.₄O₂ on GaAs", "family": "amorphous insulators on silicon, germanium and other cubic channels", "design": {"channel": "GaAs", "host": "Hf", "guest": "Zr", "share": 0.4, "nitrogen": 0}, "what": "one cell of amorphous Hf₀.₆Zr₀.₄O₂", "formula": "Hf20Zr13O66", "method": "Quenched from the melt with the learned potential PET-MAD, which also gave the vibrations, and relaxed with its cell in r²SCAN (our DFT code). The gap with vibrations is from one snapshot, so its difference from the gap at rest is noisy. A gap is at Γ. It passes over one filled level for every 20 anions, and up to as many empty ones that are spread over fewer than ten atoms. The optical permittivity is from r²SCAN in VASP.", "check_against_measurements": {"summary": "This method failed its check, against internal photoemission from one group on 12 channels and photoemission from seven groups on silicon. Between channels, a change in the insulator's conduction edge over the channel's valence edge was 0.68 eV off (root mean square), where 0.5 was allowed and predicting no change gives 0.70. A change of insulator was 0.69 eV off for electrons, against 0.64, and 0.87 for holes, against 0.92. Without silica, both were about twice as far off as predicting no change. Against internal photoemission, the conduction edges of insulators other than silica lay 0.5 eV too low on silicon, on average, and 0.5 eV too high on germanium. Barriers for holes were 0.7 eV too high on average, and Al₂O₃'s and HfO₂'s on silicon 0.9 to 2.3 eV too high. Nine of the alloy channels weren't compared, SiGe among them. The channel's gap, which the barrier for electrons subtracts, is unchecked, as are the density, the permittivity and the bonds.", "properties": {}}, "caveats": ["By our own rule, a cell is partly crystallised if its cations' strongest Bragg peak is over half a perfect crystal's. Glassy ones have 0.15 to 0.4 of it, and some lie between.", "The hybrid's gaps of these glasses can miss those of real films by about 2 eV either way. Silica's is 9.9 eV against a measured 8.9 (Afanas'ev and Stesmans, 2000)."], "quench_ps": 13.8, "partly_crystallised": false, "density_g_cm3": 7.481, "optical_permittivity_zz": 4.237, "gap_ev": {"r2scan": 4.429, "hse06": 5.525, "dielectric_dependent_pbe0": 6.158, "dielectric_dependent_pbe0_with_vibrations": 5.908}, "cations": {"Hf": {"anions_around": 6.25, "median_bond_angstrom": 2.094}, "Zr": {"anions_around": 6.538, "median_bond_angstrom": 2.115}}, "largest_force_left_ev_angstrom": 0.045, "structure_from_learned_potential": {"lattice_angstrom": [[10.911, 0.0, 0.0], [0.0, 10.911, 0.0], [0.0, 0.0, 10.911]], "sites_fractional": [["O", 0.3499, 0.8684, 0.168], ["Zr", 0.4086, 0.0135, 0.0636], ["O", 0.3848, 0.6813, 0.3738], ["O", 0.5078, 0.4469, 0.0053], ["Hf", 0.355, 0.4986, 0.4085], ["Zr", 0.6356, 0.3036, 0.3913], ["O", 0.7485, 0.3587, 0.5438], ["Zr", 0.4894, 0.7853, 0.266], ["O", 0.7181, 0.125, 0.3853], ["O", 0.5798, 0.9562, 0.1584], ["Hf", 0.3484, 0.2629, 0.2233], ["O", 0.4606, 0.1149, 0.843], ["O", 0.2595, 0.0392, 0.9429], ["O", 0.9264, 0.6722, 0.2544], ["O", 0.9115, 0.665, 0.8624], ["Hf", 0.0176, 0.7602, 0.1136], ["Hf", 0.7544, 0.9758, 0.088], ["Hf", 0.8951, 0.0894, 0.3447], ["O", 0.9644, 0.2571, 0.3349], ["Hf", 0.9478, 0.5047, 0.9515], ["O", 0.2025, 0.099, 0.6025], ["O", 0.3449, 0.9378, 0.7111], ["O", 0.2634, 0.3205, 0.3829], ["Hf", 0.7923, 0.769, 0.3339], ["O", 0.1797, 0.5329, 0.3398], ["O", 0.6768, 0.3652, 0.2178], ["O", 0.0378, 0.913, 0.7207], ["O", 0.2853, 0.0881, 0.202], ["O", 0.84, 0.8085, 0.0527], ["O", 0.0711, 0.5827, 0.0723], ["O", 0.8221, 0.1396, 0.1488], ["O", 0.833, 0.9333, 0.2549], ["Hf", 0.2598, 0.5403, 0.1275], ["O", 0.4903, 0.6866, 0.5785], ["O", 0.9594, 0.5061, 0.4322], ["O", 0.0998, 0.149, 0.8241], ["O", 0.4519, 0.2012, 0.0726], ["O", 0.7663, 0.6621, 0.4839], ["O", 0.2315, 0.6884, 0.7137], ["Zr", 0.0828, 0.9798, 0.5421], ["Hf", 0.6063, 0.5279, 0.1336], ["Hf", 0.5559, 0.0395, 0.4384], ["Hf", 0.2782, 0.1217, 0.7703], ["O", 0.6478, 0.6764, 0.2451], ["O", 0.1901, 0.831, 0.4817], ["O", 0.5325, 0.4445, 0.4609], ["Zr", 0.0808, 0.3649, 0.4186], ["O", 0.8981, 0.016, 0.9171], ["Hf", 0.7467, 0.7588, 0.8881], ["Zr", 0.6918, 0.2423, 0.6885], ["O", 0.3364, 0.4819, 0.5955], ["O", 0.9099, 0.0488, 0.5401], ["O", 0.6943, 0.5892, 0.6806], ["O", 0.5719, 0.1827, 0.5561], ["O", 0.3171, 0.3091, 0.8117], ["O", 0.6331, 0.6557, 0.9879], ["O", 0.7889, 0.486, 0.0514], ["Zr", 0.0495, 0.6765, 0.4075], ["Hf", 0.216, 0.9312, 0.2835], ["O", 0.9998, 0.6455, 0.6119], ["O", 0.0967, 0.4724, 0.8327], ["O", 0.8733, 0.4386, 0.7648], ["Hf", 0.6595, 0.7642, 0.5968], ["O", 0.8704, 0.1983, 0.7264], ["O", 0.2878, 0.5892, 0.9535], ["O", 0.4359, 0.8706, 0.9392], ["O", 0.9466, 0.8226, 0.4405], ["Hf", 0.0618, 0.7341, 0.7604], ["Zr", 0.2701, 0.5044, 0.7717], ["O", 0.4227, 0.4498, 0.24], ["O", 0.0625, 0.3479, 0.5997], ["O", 0.1448, 0.7586, 0.2518], ["O", 0.7942, 0.8357, 0.7115], ["O", 0.6862, 0.059, 0.7267], ["Zr", 0.8561, 0.5198, 0.5958], ["O", 0.5409, 0.9233, 0.5964], ["Hf", 0.4873, 0.2957, 0.9126], ["O", 0.5614, 0.3573, 0.7444], ["Zr", 0.4554, 0.6858, 0.9343], ["O", 0.6344, 0.8589, 0.4047], ["O", 0.0923, 0.8079, 0.938], ["O", 0.492, 0.1918, 0.3346], ["O", 0.0768, 0.9475, 0.1298], ["O", 0.4456, 0.562, 0.7928], ["Zr", 0.3617, 0.8231, 0.5672], ["Hf", 0.5329, 0.5077, 0.6402], ["Zr", 0.5346, 0.9536, 0.7882], ["Hf", 0.0116, 0.3052, 0.77], ["O", 0.0815, 0.034, 0.3639], ["Hf", 0.8635, 0.0114, 0.7339], ["O", 0.6741, 0.2469, 0.9254], ["O", 0.5801, 0.7678, 0.7845], ["O", 0.6744, 0.9278, 0.9268], ["O", 0.237, 0.3675, 0.1139], ["O", 0.4398, 0.6519, 0.1263], ["Hf", 0.7837, 0.2948, 0.0581], ["O", 0.9433, 0.3181, 0.9661], ["Zr", 0.0806, 0.992, 0.9529], ["O", 0.3938, 0.9334, 0.4002]]}, "structure_after_r2scan": {"lattice_angstrom": [[10.872, -0.248, -0.246], [-0.248, 10.905, 0.089], [-0.246, 0.089, 10.892]], "sites_fractional": [["O", 0.3435, 0.8693, 0.1655], ["Zr", 0.4094, 0.0118, 0.0609], ["O", 0.3841, 0.6761, 0.3514], ["O", 0.4959, 0.4464, 0.0055], ["Hf", 0.3596, 0.4977, 0.3999], ["Zr", 0.6351, 0.3073, 0.394], ["O", 0.7487, 0.3705, 0.5454], ["Zr", 0.4885, 0.7856, 0.2547], ["O", 0.7177, 0.1298, 0.3775], ["O", 0.5833, 0.9583, 0.1482], ["Hf", 0.3427, 0.2617, 0.2156], ["O", 0.4595, 0.1172, 0.8401], ["O", 0.2591, 0.0298, 0.9354], ["O", 0.9204, 0.6671, 0.2624], ["O", 0.9076, 0.6646, 0.8561], ["Hf", 0.0176, 0.7546, 0.1218], ["Hf", 0.7632, 0.9729, 0.0823], ["Hf", 0.8944, 0.0933, 0.3453], ["O", 0.972, 0.2596, 0.3598], ["Hf", 0.9452, 0.5092, 0.9526], ["O", 0.1875, 0.0981, 0.602], ["O", 0.3466, 0.9442, 0.7047], ["O", 0.2584, 0.3231, 0.3701], ["Hf", 0.7917, 0.7674, 0.3364], ["O", 0.175, 0.5346, 0.3832], ["O", 0.6783, 0.3683, 0.2172], ["O", 0.0413, 0.9064, 0.7331], ["O", 0.2814, 0.0868, 0.196], ["O", 0.8424, 0.8045, 0.0487], ["O", 0.076, 0.58, 0.0791], ["O", 0.8325, 0.1398, 0.1512], ["O", 0.8328, 0.9307, 0.2549], ["Hf", 0.2685, 0.5347, 0.1033], ["O", 0.484, 0.6828, 0.5678], ["O", 0.9585, 0.4982, 0.4574], ["O", 0.0971, 0.1482, 0.8291], ["O", 0.4484, 0.2018, 0.0704], ["O", 0.7569, 0.6613, 0.4871], ["O", 0.2446, 0.6927, 0.706], ["Zr", 0.0724, 0.9635, 0.5405], ["Hf", 0.6084, 0.5303, 0.1264], ["Hf", 0.5573, 0.0408, 0.4363], ["Hf", 0.2725, 0.1197, 0.7666], ["O", 0.6458, 0.6788, 0.2375], ["O", 0.1885, 0.8268, 0.4863], ["O", 0.5333, 0.4437, 0.4609], ["Zr", 0.0929, 0.3677, 0.4494], ["O", 0.899, 0.018, 0.9187], ["Hf", 0.7451, 0.7551, 0.8799], ["Zr", 0.7045, 0.2546, 0.6935], ["O", 0.339, 0.4718, 0.5861], ["O", 0.9048, 0.0375, 0.538], ["O", 0.6912, 0.6012, 0.6922], ["O", 0.5862, 0.1847, 0.5538], ["O", 0.3145, 0.3073, 0.8101], ["O", 0.629, 0.6515, 0.9762], ["O", 0.7897, 0.4908, 0.05], ["Zr", 0.0487, 0.6705, 0.4174], ["Hf", 0.2172, 0.9332, 0.2873], ["O", 0.0001, 0.6552, 0.6208], ["O", 0.0885, 0.4919, 0.833], ["O", 0.8617, 0.4254, 0.7649], ["Hf", 0.6518, 0.7691, 0.5905], ["O", 0.8855, 0.2025, 0.7056], ["O", 0.2834, 0.586, 0.9335], ["O", 0.4378, 0.873, 0.9354], ["O", 0.9466, 0.818, 0.4471], ["Hf", 0.0786, 0.7271, 0.7737], ["Zr", 0.2614, 0.489, 0.7516], ["O", 0.4202, 0.452, 0.2321], ["O", 0.1095, 0.3627, 0.6383], ["O", 0.1408, 0.7583, 0.2644], ["O", 0.7852, 0.8457, 0.709], ["O", 0.694, 0.0717, 0.7386], ["Zr", 0.8495, 0.5323, 0.6059], ["O", 0.5439, 0.9277, 0.5951], ["Hf", 0.4882, 0.2962, 0.9108], ["O", 0.5666, 0.3561, 0.7447], ["Zr", 0.4511, 0.6884, 0.9177], ["O", 0.6338, 0.8591, 0.4025], ["O", 0.0973, 0.7977, 0.9493], ["O", 0.4875, 0.1937, 0.3355], ["O", 0.0744, 0.9415, 0.1302], ["O", 0.4397, 0.5506, 0.7862], ["Zr", 0.3575, 0.8198, 0.5751], ["Hf", 0.5308, 0.5062, 0.6415], ["Zr", 0.5382, 0.9608, 0.7879], ["Hf", 0.0151, 0.3071, 0.7883], ["O", 0.0784, 0.0269, 0.3639], ["Hf", 0.8672, 0.0169, 0.7321], ["O", 0.6747, 0.2501, 0.9378], ["O", 0.5661, 0.7716, 0.7756], ["O", 0.6763, 0.9205, 0.9235], ["O", 0.236, 0.3615, 0.0952], ["O", 0.4387, 0.6563, 0.1093], ["Hf", 0.7857, 0.299, 0.0716], ["O", 0.944, 0.3235, 0.9732], ["Zr", 0.0806, 0.9839, 0.9521], ["O", 0.3908, 0.9332, 0.3994]]}, "run_times": ["r²SCAN and HSE06 on the channel's crystal in our DFT code (8 atoms): 46 s on 16 vCPUs (Intel Xeon).", "melt, quench and vibrations of the glass with PET-MAD, 6 runs (99 atoms): 1,323 to 3,395 s each on 4 vCPUs (AMD EPYC, Intel Xeon).", "r²SCAN relaxation of the glass in our DFT code, 6 runs (99 atoms): 97 to 280 s each on 16 vCPUs (AMD EPYC, Intel Xeon).", "levels of the glass in our DFT code, once with HSE06 and twice with dielectric-dependent PBE0, 6 runs (99 atoms): 339 to 911 s each on 16 vCPUs (AMD EPYC, Intel Xeon).", "melt and quench of the insulator on the channel with PET-MAD, 10 runs (226 atoms): 552 to 1,544 s each on 16 vCPUs (AMD EPYC, Intel Xeon).", "r²SCAN relaxation of the stack in our DFT code, 10 runs (226 atoms): 315 to 813 s each on 16 vCPUs (AMD EPYC, Intel Xeon)."]}